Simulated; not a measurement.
{"formula": "Mg3Au", "space_group": "P6_3cm", "property": "electric field gradients and quadrupole couplings", "method": {"name": "r²SCAN", "program": "dft", "known_error": "These runs use's own PAW data, which differ from the ground state's."}, "notes": ["The gradients are for atoms at rest. Vzz is the tensor's principal value of largest size. A coupling is the size of eQVzz/h, for the isotope's tabulated quadrupole moment Q (Stone, IAEA, INDC(NDS)-0833, 2021). A site's number counts its element's sites in the structure's order.", "Spin–orbit coupling is left out, which can move the gradients at and beside Au. In our tests it moved some heavy elements' by next to nothing, and Bi's in Bi₂Se₃ by over half."], "caution": "Some of these results are doubtful; see the notes after them.", "values": {"sites": {"Mg1": {"Vzz_1e21_V_per_m2": 2.24, "asymmetry": 0.0, "isotope": "25Mg", "quadrupole_coupling_size_MHz": 10.8, "highest_NQR_line_MHz": 3.24}, "Mg2": {"Vzz_1e21_V_per_m2": 2.72, "asymmetry": 0.0, "isotope": "25Mg", "quadrupole_coupling_size_MHz": 13.1, "highest_NQR_line_MHz": 3.93}, "Mg3": {"Vzz_1e21_V_per_m2": 1.52, "asymmetry": 0.56, "isotope": "25Mg", "quadrupole_coupling_size_MHz": 7.3, "highest_NQR_line_MHz": 2.08}, "Mg4": {"Vzz_1e21_V_per_m2": -1.55, "asymmetry": 0.75, "isotope": "25Mg", "quadrupole_coupling_size_MHz": 7.48, "highest_NQR_line_MHz": 2.06}, "Au": {"Vzz_1e21_V_per_m2": -6.96, "asymmetry": 0.31, "Vzz_axis": "at 89° to its shortest bond (to Mg)", "isotope": "197Au", "quadrupole_coupling_size_MHz": 92.0, "highest_NQR_line_MHz": 46.7}}}, "structure": {"cell": {"a": 8.054, "c": 8.493}, "sites": [["Mg", "2a", 0, 0, 0], ["Mg", "4b", "1/3", "2/3", 0.1143], ["Mg", "6c", 0.2821, 0, 0.2406], ["Mg", "6c", 0.3742, 0, 0.8972], ["Au", "6c", 0.3288, 0, 0.5688]], "relaxed_in": "r²SCAN", "starting_structure": "a calculated one from the Materials Project"}, "ground_state": {"method": "r²SCAN", "program": "dft", "energy_above_hull_meV_per_atom": 0, "magnetic_order": "none"}, "notes_on_the_results": {"notes": ["At Au, a coarser mesh of k-points changes the gradient by 17%.", "By Löwdin's projections in the DFT code, Au's d orbitals hold 9.81 electrons, and dxy + dx²−y² − (dxz + dyz)/2 − dz² is 0.00, with z along the axis of Vzz. These counts move charge from anions to cations, so they compare only between sites with like neighbours, and to about 0.03 electron. A positive imbalance makes Vzz more positive, but uneven p orbitals, which aren't counted, often outweigh it.", "The gradient at Au is less sure than the known error says. Those of linear gold(I) were 11 to 38% too small, and those of square-planar gold(III) up to 1.9 mm/s off, most of all where the measured one is near zero.", "At Mg1, Mg2, Mg3 and Mg4, a coarser mesh of k-points may change the gradient by up to a quarter, or by 0.04 × 10²¹ V/m² where it is small."]}, "run_times": {"this_property": ["r²SCAN single point with electric field gradients (24 atoms, 8×8×8 k-mesh): 2.0 min on 4 vCPUs (Intel Xeon).", "r²SCAN single point with electric field gradients on a coarser k-mesh as a check (24 atoms, 6×6×6 k-mesh): 66 s on 4 vCPUs (Intel Xeon).", "r²SCAN single point (24 atoms, 6×6×6 k-mesh): 33 s on 16 vCPUs (AMD EPYC).", "Together these used 21 vCPU-minutes."]}}